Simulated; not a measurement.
{"material": "amorphous Ta₃₉Zr₃₃Hf₂₈ oxide", "family": "optical oxide films and glasses", "design": {"base": "Hf", "second": "Zr", "second_percent": 33, "third": "Ta", "third_percent": 39, "fourth": null, "fourth_percent": 0}, "nominal_atomic_percent": {"Hf": 8.76, "O": 68.7, "Ta": 12.21, "Zr": 10.33}, "method": "One cell of this glass, which learned potentials quenched from the melt and DFT then relaxed. One cell's values scatter about the glass's. Springs kept the hot anions from pairing. So fast a quench leaves more disorder than a real glass has, and the composition may really crystallise or unmix. VASP then calculated the cells in r²SCAN+rVV10 at one k-point, without spin. A cell counts as relaxed if no force is over 0.15 eV/Å. A learned potential proposes how the ions follow a strain or a field, and directions in which it slides are pinned. That can leave one cell's modulus a fifth too high. The moduli are Voigt's averages, an upper bound. Neighbours are counted within 1.32 times the cation's usual distance to its three nearest anions, and their means are over the cations. The mean bond length averages each kind of bond's median. The formation energy is from the elements' crystals and molecules, whose runs had their own cutoff and k-meshes, with no correction. The electrons' responses are plain r²SCAN's. The spectrum is of independent electrons on a finer mesh, with the empty bands raised by HSE06's shift. Tauc's line is fitted where α is 30,000 to 200,000 per cm, and no gap is given where it ends well below the cells' lowest transitions. The index is at 633 nm, from ε∞ in a finite field, with that spectrum's dispersion.", "check_against_measurements": {"summary": "Against measurements on dense films and bulk glasses of oxides and oxynitrides, this method's mean error, and its root-mean-square error in a change, were: density 1% low and 5% (45 cases); Young's modulus 18% low and 21% (29 cases); index 1% high and 3% (34 cases); dielectric constant κ 3% low and 37% (76 cases); Tauc gap 13% low and 23% (31 cases, and 1 with no value). Over amorphous materials of all sorts, they were 1% high and 2% for 50 bond lengths, and 1% high and 13% for 53 coordination numbers. No formation energy or thermal conductivity was compared.", "properties": {"density": {"bar": "met", "least_change_taken_as_resolved": "12%"}, "Young's modulus": {"bar": "missed, with an error in a change of 21% (23% among films), against a bar of 11% and 64% for predicting no change", "least_change_taken_as_resolved": "26%"}, "refractive index": {"bar": "missed, with an error in a change of 4.1% among films, against a bar of 3.5% and 19% for predicting no change", "least_change_taken_as_resolved": "7%"}, "dielectric constant κ": {"bar": "missed, with an error in a change of 37% (45% among films), against a bar of 15% and 90% for predicting no change", "least_change_taken_as_resolved": "57%"}, "Tauc gap": {"bar": "missed, with an error in a change of 23%, against a bar of 9% and 39% for predicting no change", "least_change_taken_as_resolved": "26%"}, "mean bond length": {"bar": "missed, with an error in a change of 2.7% among films, against a bar of 2% and 22% for predicting no change", "least_change_taken_as_resolved": "4%"}, "mean coordination number": {"bar": "missed, with an error in a change of 13% (15% among films), against a bar of 10% and 69% for predicting no change", "least_change_taken_as_resolved": "17%"}}}, "known_limit": "In the comparison with measurements, five of nine films with much La or Zr had a calculated κ of 1.6 to 1.8 times the measured one, though two of LaLuO₃ had a third too little. So a rise in κ that comes from adding either may not be real.", "atoms_in_the_cell": {"Hf": 9, "O": 68, "Ta": 12, "Zr": 10}, "density_g_per_cm3": 7.495, "youngs_modulus_gpa": 113.512, "mean_coordination": 6.258, "mean_bond_length_angstrom": 2.082, "formation_energy_ev_per_atom": -3.403, "bulk_modulus_gpa": 118.127, "shear_modulus_gpa": 42.36, "failures": [], "structure_from_the_learned_potential": {"cubic_cell_side_angstrom": 10.944, "positions_angstrom": {"Hf": [[0.344, 3.559, 3.558], [6.16, 0.271, 6.535], [8.655, 0.615, 4.041], [6.713, 5.213, 2.418], [8.147, 8.251, 7.506], [10.588, 1.286, 9.419], [3.019, 0.418, 0.525], [0.821, 3.848, 7.57], [3.355, 2.086, 5.481]], "O": [[1.213, 7.585, 5.922], [5.765, 2.325, 10.51], [10.912, 3.461, 9.725], [4.945, 0.898, 4.889], [9.411, 2.564, 4.068], [0.046, 3.478, 5.694], [3.703, 1.606, 7.419], [1.679, 1.989, 4.262], [2.883, 2.273, 1.424], [7.07, 9.802, 7.471], [0.239, 5.635, 7.359], [1.803, 10.222, 1.371], [4.379, 9.969, 6.931], [10.162, 0.194, 5.561], [4.811, 6.987, 9.118], [4.222, 3.381, 4.219], [2.229, 4.451, 3.105], [7.441, 7.505, 5.624], [8.387, 2.285, 10.305], [6.059, 5.547, 4.417], [10.136, 0.128, 0.251], [2.696, 4.083, 6.342], [7.831, 1.534, 5.751], [9.215, 10.768, 8.883], [1.514, 1.513, 10.484], [7.912, 4.69, 9.821], [5.21, 4.731, 6.521], [0.09, 3.444, 1.493], [9.691, 8.657, 0.576], [9.99, 2.501, 7.682], [5.516, 4.513, 9.101], [3.382, 4.656, 0.674], [8.516, 4.744, 5.253], [7.941, 6.728, 2.938], [5.707, 3.292, 2.062], [1.21, 5.724, 0.389], [8.046, 3.67, 1.682], [3.421, 10.363, 9.677], [1.074, 0.661, 8.139], [8.999, 9.732, 3.039], [7.285, 6.421, 7.783], [10.098, 8.497, 7.389], [2.395, 6.579, 8.518], [7.774, 8.265, 9.622], [7.078, 10.185, 4.813], [7.298, 10.856, 0.272], [2.628, 6.994, 3.894], [4.64, 0.206, 1.794], [2.186, 9.001, 7.691], [7.596, 3.807, 7.252], [4.466, 5.581, 2.678], [9.754, 7.904, 4.536], [1.003, 9.436, 3.922], [4.132, 9.407, 4.152], [9.431, 5.928, 0.778], [6.378, 8.916, 2.766], [6.297, 6.144, 0.784], [7.049, 0.916, 2.841], [10.212, 6.708, 9.307], [3.385, 7.799, 0.6], [2.32, 0.086, 5.813], [6.419, 1.598, 8.01], [0.043, 5.522, 3.873], [10.702, 0.653, 3.005], [3.957, 6.871, 6.249], [2.438, 3.938, 8.964], [1.09, 8.235, 9.882], [0.663, 7.663, 2.074]], "Ta": [[6.997, 5.441, 6.136], [7.897, 8.307, 3.857], [3.878, 3.635, 2.26], [9.044, 3.013, 6.037], [8.611, 9.912, 10.403], [0.761, 0.212, 4.628], [0.49, 7.297, 4.136], [0.607, 7.443, 7.972], [5.468, 10.467, 3.365], [10.772, 7.042, 0.115], [2.822, 10.921, 7.861], [6.846, 3.058, 9.096]], "Zr": [[3.143, 8.593, 5.715], [3.199, 8.152, 9.619], [10.863, 9.869, 1.863], [7.005, 1.888, 1.038], [6.643, 6.323, 9.832], [3.919, 5.41, 4.78], [2.671, 6.438, 1.792], [9.389, 4.029, 0.218], [3.88, 5.212, 8.062], [1.712, 3.544, 10.926]]}}, "structure_relaxed_by_dft": {"cubic_cell_side_angstrom": 10.858, "positions_angstrom": {"Hf": [[0.34, 3.523, 3.536], [6.041, 0.301, 6.522], [8.591, 0.6, 4.026], [6.689, 5.156, 2.412], [8.074, 8.207, 7.414], [10.506, 1.282, 9.324], [3.021, 0.425, 0.527], [0.815, 3.68, 7.523], [3.366, 2.094, 5.424]], "O": [[1.194, 7.453, 5.915], [5.656, 2.33, 10.423], [10.821, 3.399, 9.647], [4.929, 0.88, 4.788], [9.309, 2.546, 4.018], [0.031, 3.402, 5.649], [3.981, 1.471, 7.283], [1.699, 1.977, 4.204], [2.829, 2.256, 1.427], [6.975, 9.741, 7.43], [0.253, 5.497, 7.356], [1.835, 10.144, 1.419], [4.329, 9.812, 6.866], [10.075, 0.217, 5.561], [4.779, 6.958, 9.046], [4.238, 3.363, 4.184], [2.225, 4.43, 3.134], [7.324, 7.445, 5.578], [8.314, 2.234, 10.245], [5.99, 5.541, 4.362], [10.055, 0.141, 0.241], [2.673, 3.952, 6.311], [7.702, 1.519, 5.684], [9.211, 10.659, 8.758], [1.497, 1.451, 10.404], [7.875, 4.646, 9.735], [5.144, 4.665, 6.449], [0.098, 3.398, 1.486], [9.579, 8.6, 0.579], [9.808, 2.473, 7.647], [5.472, 4.498, 9.03], [3.357, 4.633, 0.648], [8.43, 4.722, 5.184], [7.924, 6.652, 2.928], [5.669, 3.25, 2.079], [1.175, 5.665, 0.413], [7.98, 3.599, 1.693], [3.402, 10.319, 9.59], [1.216, 1.086, 7.944], [8.952, 9.654, 2.999], [7.265, 6.366, 7.728], [10.025, 8.431, 7.322], [2.379, 6.555, 8.451], [7.723, 8.193, 9.531], [7.009, 10.071, 4.772], [7.183, 10.743, 0.23], [2.573, 6.953, 3.859], [4.68, 0.291, 1.739], [2.089, 9.021, 7.639], [7.487, 3.779, 7.183], [4.427, 5.557, 2.637], [9.659, 7.887, 4.579], [1.026, 9.345, 3.962], [4.072, 9.319, 4.066], [9.309, 5.87, 0.816], [6.343, 8.828, 2.679], [6.26, 6.084, 0.786], [7.016, 0.887, 2.821], [10.072, 6.622, 9.248], [3.366, 7.779, 0.591], [2.343, 0.115, 5.762], [6.507, 1.528, 8.015], [10.845, 5.473, 3.822], [10.627, 0.667, 2.991], [3.906, 6.82, 6.211], [2.432, 3.899, 8.904], [1.049, 8.154, 9.819], [0.623, 7.627, 2.067]], "Ta": [[6.917, 5.414, 6.082], [7.824, 8.249, 3.823], [3.851, 3.617, 2.236], [8.925, 2.986, 5.98], [8.536, 9.84, 10.289], [0.761, 0.229, 4.611], [0.461, 7.236, 4.132], [0.564, 7.319, 7.931], [5.44, 10.378, 3.324], [10.644, 6.983, 0.143], [2.826, 0.015, 7.777], [6.807, 3.04, 9.041]], "Zr": [[3.087, 8.54, 5.646], [3.179, 8.123, 9.519], [10.788, 9.803, 1.84], [6.886, 1.825, 1.031], [6.608, 6.294, 9.756], [3.875, 5.372, 4.73], [2.651, 6.416, 1.769], [9.31, 3.974, 0.243], [3.844, 5.174, 7.997], [1.705, 3.506, 10.834]]}}, "run_times": ["melt and quench on the learned potential PET-MAD-S 1.6 (with VASP's single points, to correct its pressure), 6 runs (96 to 99 atoms): 5,385 to 12,243 s each on 4 vCPUs (AMD EPYC, Intel Xeon).", "r²SCAN+rVV10 relaxation in VASP, 6 runs (96 to 99 atoms): 619 to 966 s each on 16 vCPUs (AMD EPYC, Intel Xeon).", "r²SCAN response to a field in VASP, 4 runs (99 atoms): 1,092 to 3,848 s each on 16 vCPUs (AMD EPYC, Intel Xeon).", "r²SCAN+rVV10 force constants in VASP, 4 runs (99 atoms): 466 to 1,033 s each on 16 vCPUs (AMD EPYC, Intel Xeon).", "r²SCAN+rVV10 elastic constants in VASP, 5 runs (99 atoms): 820 to 2,060 s each on 16 vCPUs (AMD EPYC, Intel Xeon).", "HSE06 levels in VASP, 4 runs (99 atoms): 171 to 573 s each on 16 vCPUs (AMD EPYC, Intel Xeon).", "r²SCAN optical spectrum in VASP, 4 runs (99 atoms): 911 to 1,386 s each on 16 vCPUs (AMD EPYC).", "r²SCAN+rVV10 elastic constants in VASP, with no result: 812 s on 16 vCPUs (Intel Xeon)."]}